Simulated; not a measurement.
{"formula": "Ba6Rh5O15", "space_group": "R32", "property": "band gap and magnetic moments under pressure", "method": {"name": "r²SCAN, from cells of slightly less and more volume with the shape and atoms relaxed, at 0 K", "program": "dft", "known_error": "In our tests of r²SCAN on nine mostly stiff crystals without moments, the gap's dE/d ln V was on average 1.0 eV from the measured one and its dE/dP 7 meV per GPa, though a soft crystal's error per GPa can be many times that, and those tests say nothing of a magnet's slopes."}, "notes": ["The remaining notes are on the crystal's structure and ground state.", "r²SCAN can choose the wrong magnetic order, or give one to a crystal that really has none."], "caution": "Some of these results are doubtful; see the notes after them.", "values": {"gap_slope_with_pressure_meV_per_GPa": null, "gap_slope_with_log_volume_eV": null, "least_direct_gap_slope_with_log_volume_eV": null, "log_moment_slope_with_log_volume": 10.7, "hydrostatic_bulk_modulus_GPa": 90.4}, "structure": {"cell": {"a": 10.118, "c": 13.233}, "sites": [["Ba", "9d", 0.6443, 0, 0], ["Ba", "9e", 0.3262, 0, 0.5], ["Rh", "3a", 0, 0, 0], ["Rh", "6c", 0, 0, 0.2116], ["Rh", "6c", 0, 0, 0.4057], ["O", "9e", 0.8416, 0, 0.5], ["O", "18f", 0.0124, 0.1643, 0.6876], ["O", "18f", 0.0268, 0.8697, 0.1109]], "relaxed_in": "r²SCAN", "starting_structure": "a guess, made by putting other elements into another crystal's structure, and relaxing or resizing it with learned potentials"}, "ground_state": {"method": "r²SCAN", "program": "dft", "energy_above_hull_meV_per_atom": 0, "band_gap_eV": 0.33, "magnetic_order": "antiferromagnetic"}, "notes_on_the_results": {"notes": ["With 1% less and more volume (steps of 0.01 in ln V), and the shape and atoms relaxed, in the same magnetic order, the pressure changes by +0.93 and −0.88 GPa, which is a bulk modulus of 90.4 GPa. Each 1% of volume changes a by 0.41% and c by 0.18%.", "The r²SCAN gap changes by +14 meV when squeezed and by −9 meV when stretched. Those make no single slope. The squeezed side alone gives a dE/d ln V of −1.39 eV and the stretched side −0.93, and neither counts as a result.", "The least direct gap changes by +14 meV when squeezed and by −9 meV when stretched. Those make no single slope. The squeezed side alone gives a dE/d ln V of −1.39 eV and the stretched side −0.93, and neither counts as a result.", "The integral of the spin density's size, which is 0.08 μB per atom, changes by −11.14% when squeezed and by +10.21% when stretched, so d ln m/d ln V is 10.68.", "The remaining notes are on the crystal's structure and ground state.", "In its magnetic order, a distortion shifts atoms by up to 0.05 Å, which is averaged out in the structure that is given.", "Without a U, the gap in r²SCAN of a compound with moments on an open d shell can be several times too narrow.", "The ground state leaves out spin–orbit coupling, which is strong on Rh, and can change or remove the moments, and with them the order and any gap."]}, "run_times": {"this_property": ["r²SCAN relaxation in a fixed cell, 9 runs (52 atoms, 50 k-points, spin-polarised): from 74 s (2 steps) to 3.2 min (8 steps) on 16 vCPUs (AMD EPYC), summing to 22 min.", "r²SCAN single point with band energies, 3 runs (52 atoms, 50 k-points, bands at 26 k-points, spin-polarised): 93 s to 2.1 min each on 16 vCPUs (AMD EPYC), summing to 5.8 min.", "Together these used 7.3 vCPU-hours."]}}